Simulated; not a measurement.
{"formula": "LaAgOS", "space_group": "P4bm", "property": "lattice thermal conductivity", "of": {"temperature_K": 300}, "method": {"name": "the phonons' Boltzmann equation with three-phonon, four-phonon and isotope scattering, and wave-like tunnelling between branches, on forces from r²SCAN", "program": "The DFT code, phono3py 4.13 and FourPhonon 1.3, with our own scripts for the force constants", "known_error": "In our tests near 300 K, some in PBEsol, crystals that were too anharmonic for this method or had imaginary modes came out at 0.3 to 4 times the measured value."}, "notes": ["The crystal is taken as perfectly ordered, and any mixing of its elements on one kind of site, as in a solid solution, would usually lower the conductivity, and greatly if their masses differ widely.", "An element's sites are numbered in the order in which the structure lists them.", "Wavevectors q are in the reciprocal axes of the conventional cell.", "The remaining notes are on the crystal's structure and ground state.", "r²SCAN puts Cu's and Ag's filled d levels too high, so such a compound's gap is typically 0.6 to 1.1 eV too narrow, and can close."], "caution": "Some of these results are doubtful; see the notes after them.", "structure": {"cell": {"a": 5.73, "c": 9.263}, "sites": [["Ag", "4c", 0.1933, 0.6933, 0], ["La", "2a", 0, 0, 0.3728], ["La", "2b", 0.5, 0, 0.6405], ["O", "4c", 0.2496, 0.7496, 0.5097], ["S", "2a", 0, 0, 0.8203], ["S", "2b", 0.5, 0, 0.2116]], "relaxed_in": "r²SCAN", "starting_structure": "a calculated one from the Open Quantum Materials Database"}, "values": {"conductivity_W_per_m_K": null}, "ground_state": {"method": "r²SCAN", "program": "dft", "energy_above_hull_meV_per_atom": 0, "magnetic_order": "none"}, "notes_on_the_results": {"notes": ["The conductivity isn't settled, since at 300 K the calculated widths of its phonons are on average 9.2% of their frequencies, and we trust this perturbation theory only up to 8%. The fitted force constants give no imaginary phonon.", "The solution itself came to 1.39 W/(m K), as a mean over directions. That and the figures below may be far off, and count as no values. In our tests, crystals that were too anharmonic mostly came out at 0.4 to 0.9 times their measured conductivities, but CuI at 4 times. The force constants were fitted to the forces in 86 randomly displaced supercells, with Born charges found by perturbation theory with r²SCAN.", "By direction, the solution came to 1.96 W/(m K) in the plane of a and b, and 0.25 along c.", "The heat capacity is 1.98 MJ/(m³ K). In displacements as large as classical thermal motion's, the cubic forces are 17% of the harmonic ones. The strongest bonds set that figure, which says little of a loosely held atom. Over all the modes, most of which carry little heat, the phonons' widths are on average 9.2% of their frequencies. Four-phonon collisions make 14% of the scattering of those that carry the heat.", "Half of the heat is carried by phonons below 316 cm⁻¹, and nine tenths below 411, in a spectrum that reaches 544. Half is carried by free paths of over 2.4 nm, in modes that hold 8.4% of the heat capacity. Half is carried by phonons that are faster than 2.5 km/s, and half by those that live longer than 0.83 ps. These medians follow whichever modes still carry the heat, so more scattering can raise them. Those figures are of the mean over directions. In the worst one, half of the heat is carried by modes that hold 0.32% of the heat capacity, and the carriers' velocities have a median component that way of 1.5 km/s, and their lifetimes a median of 0.97 ps. In the best, those are 4.2%, 2.1 km/s and 0.82 ps.", "By frequency, in steps of 50 cm⁻¹ from zero, the shares of the heat are 10, 13, 14, 5, 1, 3, 21, 22, 5 and 4%, with 3% above 500. By branch, counted from the lowest at each wavevector, the first 6 carry 3, 2, 2, 1, 3 and 1%, and the other 42 together 87%.", "These are the 8 modes with the largest shares of the heat on this mesh of 405 wavevectors, each with its number of equivalent wavevectors, its frequency, speed and lifetime, and their joint share: branch 43 at q = (1/9, 0, 1/5), ×8, 362 cm⁻¹, 11 km/s, 0.97 ps, 2.4%; branch 43 at q = (1/9, 1/9, 2/5), ×8, 360 cm⁻¹, 7.7 km/s, 0.95 ps, 1.2%; branch 43 at q = (1/9, 0, 2/5), ×8, 341 cm⁻¹, 8.9 km/s, 0.68 ps, 1.1%; branch 43 at q = (1/9, 1/9, 1/5), ×8, 380 cm⁻¹, 8.1 km/s, 0.85 ps, 1.1%; branch 1 at q = (1/9, 0, 0), ×4, 12 cm⁻¹, 1.8 km/s, 12 ps, 0.8%; branch 42 at q = (4/9, 1/9, 1/5), ×16, 362 cm⁻¹, 4.2 km/s, 0.98 ps, 0.8%; branch 42 at q = (4/9, 1/9, 2/5), ×16, 362 cm⁻¹, 4.3 km/s, 0.95 ps, 0.8%; branch 43 at q = (2/9, 1/9, 2/5), ×16, 398 cm⁻¹, 5.5 km/s, 0.66 ps, 0.8%. The modes nearest Γ also stand for the longer waves that the mesh misses, so their shares, and those of the lowest frequencies, depend on the mesh.", "It would be 19% higher without four-phonon scattering, the same with one isotope of each element, and 4% lower by relaxation times, which treat every collision as resisting the flow. Tunnelling between modes gives 18% of it, or 0.26 W/(m K), which is left out of the shares of the heat above. In grains of 100 nm, whose walls scatter every phonon, it is 1.36 W/(m K), or 98% as much. That includes 0.26 W/(m K) of tunnelling, which was calculated again with the walls' scattering added to the modes' widths. Of the heat in those grains, tunnelling aside, half is carried below 316 cm⁻¹ and nine tenths below 411, and the lowest three branches carry 7%. With tunnelling, the conductivity within such a grain is 1.91 W/(m K) along a, 1.91 along b and 0.24 along c. Tunnelling isn't calculated again for the mean values without four-phonon scattering and with one isotope of each element, but is held at 0.26 W/(m K).", "By the fitted force constants, the lowest optical mode at Γ is 25 cm⁻¹, moving the atoms mostly perpendicular to c, with 67% of its kinetic energy on Ag and 25% on La (14% on La1 and 11% on La2); and the lowest mode of the waves that double the cell, at Z, is 11 cm⁻¹, moving the atoms mostly perpendicular to c, with 73% of its kinetic energy on Ag and 21% on La (11% on La2). Under 40 cm⁻¹ the fit can be off by tens of cm⁻¹, and can hide a weak instability. A mode can be low because its atoms are heavy, so these shares needn't show which atom is held most loosely.", "At 300 K its phonons are strongly damped. Heat then also shifts their frequencies, which is left out, and can change the value by a third or more.", "A separate calculation of its harmonic spectrum, by frozen waves, found no imaginary mode at its own wavevectors.", "The remaining notes are on the crystal's structure and ground state.", "The crystal's relaxation began in space group Pba2 with 16 atoms in the primitive cell, and ended within 0.03 Å of the higher symmetry of space group P4bm."]}, "run_times": {"this_property": ["Drawing of randomly displaced supercells: 1 s on 4 vCPUs (AMD EPYC).", "r²SCAN single point, 16 runs (48 atoms): from 30 s to 66 s (both of those: 4 k-points) on 4 vCPUs (Intel Xeon), summing to 12 min.", "r²SCAN single point, 74 runs: from 7 s (80 atoms, 2 k-points) to 64 s (80 atoms, 6 k-points) on 16 vCPUs, summing to 22 min.", "r²SCAN DFPT permittivity and Born charges with their ground state (16 atoms, 75 k-points, further k-points of its own for the field's response): 37 s on 16 vCPUs (AMD EPYC).", "phono3py and FourPhonon, phonon Boltzmann transport with three-phonon scattering and randomly sampled four-phonon processes, after a fit of force constants to given forces (16 atoms, 405 three-phonon q-points): 3.2 min on 16 vCPUs (AMD EPYC).", "Together these used 7.6 vCPU-hours."]}}